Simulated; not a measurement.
{"formula": "SnSbSe3", "space_group": "R3m", "property": "relaxed structure and formation energy", "method": {"name": "r²SCAN+rVV10", "program": "dft", "known_error": "On layered crystals in our tests, it missed measured formation enthalpies by 0.08 eV per atom and volumes by 1.9% on average. Its competing phases and elements may have used any of our builds. Put on one zero, their energies agreed within 0.13 meV per atom in nine of ten, but about one magnetic run in fifty ended in another state."}, "notes": ["A learned potential took the relaxation's first steps, and DFT finished it. No distortion of lower symmetry was looked for, except any that an order of spins or orbitals brings, so the crystal may be unstable against one.", "The values with spin–orbit coupling rest on a further run, with no atom moved. All the others leave it out.", "The hull is built from a list of measured and predicted phases of these elements, in the same method. Most of those were relaxed by a learned potential and then loosely by DFT, which in a few left the potential's cell as it was.", "The states at the Fermi level are averaged over about 0.1 eV.", "A label such as Se1 counts that element's sites, in the structure's order.", "The formation energy is relative to grey Sn, rhombohedral Sb and trigonal Se."], "structure": {"cell": {"a": 3.988, "c": 28.728}, "sites": [["Sn", "3a", 0, 0, 0], ["Sb", "3a", 0, 0, 0.2025], ["Se", "3a", 0, 0, 0.3855], ["Se", "3a", 0, 0, 0.6004], ["Se", "3a", 0, 0, 0.8142]], "relaxed_in": "r²SCAN+rVV10", "before_relaxation": {"source": "a calculated one, made by putting other elements into a structure from the Materials Project or the Crystallography Open Database and relaxing it with the learned potential PET-OMat", "space_group": "R3m", "cell": {"a": 4.076, "c": 28.732}, "sites": [["Sn", "3a", 0, 0, 0], ["Sb", "3a", 0, 0, 0.2028], ["Se", "3a", 0, 0, 0.3855], ["Se", "3a", 0, 0, 0.6007], ["Se", "3a", 0, 0, 0.8154]]}}, "values": {"formation_energy_eV_per_atom": -0.324, "energy_above_hull_meV_per_atom": 49, "cohesive_energy_eV_per_atom": 3.2, "band_gap_eV": 0.0, "states_at_fermi_level_per_eV_per_atom": 0.57, "unenhanced_sommerfeld_coefficient_mJ_per_K2_per_mol_of_atoms": 1.34, "density_g_per_cm3": 6.01, "volume_Å3_per_atom": 26.38, "magnetic_order": "none", "formation_energy_with_spin_orbit_eV_per_atom": -0.316, "band_gap_with_spin_orbit_eV": 0.0, "states_at_fermi_level_with_spin_orbit_per_eV_per_atom": 0.57, "dimensions_of_bonding": 2, "is_polar": true, "nearest_neighbours_Å": {"Sn–Se": 2.75, "Sb–Se": 2.79}, "neighbours": {"Sn": "6 Se (3 at 2.75 and 3 at 2.99 Å) [SnSe₆ octahedron, angles 84 to 93°]", "Sb": "6 Se (3 at 2.79 and 3 at 2.96 Å) [SbSe₆ octahedron, angles 85 to 92°]", "Se1": "3 Sn at 2.75 Å", "Se2": "3 Sb at 2.96 Å and 3 Sn at 2.99 Å", "Se3": "3 Sb at 2.79 Å"}, "shortest_distances_of_other_pairs_Å": {"Sn–Sn": 3.99, "Sb–Sb": 3.99}, "lowest_mixture_of_other_formulas": [{"formula": "Sb2Se3", "space_group": "Pnma", "share_of_atoms": 0.5, "formation_energy_eV_per_atom": -0.289, "structure_is_from": "the Materials Project"}, {"formula": "SnSe2", "space_group": "P-3m1", "share_of_atoms": 0.3, "formation_energy_eV_per_atom": -0.443, "structure_is_from": "the Materials Project"}, {"formula": "SnSe", "space_group": "Pnma", "share_of_atoms": 0.2, "formation_energy_eV_per_atom": -0.478, "structure_is_from": "the Materials Project"}], "energy_above_that_mixture_meV_per_atom": 49}, "notes_on_the_results": {"notes": ["Through its 6 Se, Sn shares edges with 6 Sn and 3 Sb, and corners with 3 Sb. Through its 6 Se, Sb shares edges with 3 Sn and 6 Sb, and corners with 3 Sn.", "The strongest bonds, judged by their lengths, form layers, and the shortest contact between those is Se–Se at 3.58 Å.", "Another structure of this formula, one from Alexandria in space group P2_1/m, lies 4 meV per atom below the crystal, which counts as a tie, and has nearly the same volume.", "No moments survive from a start with parallel spins."]}, "run_times": {"relaxation_and_ground_state": ["r²SCAN+rVV10 single point, 3 runs (5 atoms): from 5 s (338 k-points, light settings) to 13 s (100 k-points, spin-polarised) on 4 vCPUs, summing to 28 s.", "r²SCAN+rVV10 relaxation, 2 runs (5 atoms): 44 s (784 k-points, 6 steps) and 62 s (392 k-points, 7 steps) on 4 vCPUs.", "r²SCAN+rVV10 single point with band energies (5 atoms, 432 k-points, bands at 208 k-points): 32 s on 4 vCPUs (Intel Xeon Platinum 8375C).", "r²SCAN+rVV10 single point with density of states (5 atoms, 169 k-points, 1,352-point k-mesh for the density of states): 12 s on 4 vCPUs (Intel Xeon 6975P-C).", "r²SCAN+rVV10+SOC single point with density of states (5 atoms, 169 k-points, 1,352-point k-mesh for the density of states): 30 s on 4 vCPUs (Intel Xeon 6975P-C).", "Together these used 14 vCPU-minutes."]}}